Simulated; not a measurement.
{"formula": "CePt2Ge2", "space_group": "P4/nmm", "property": "band gap", "method": {"name": "HSE06, without phonons or spin–orbit coupling", "program": "dft", "known_error": "In our tests HSE06 closed several narrow gaps, of up to 0.3 eV, and an optical one of 0.75 eV. A zero can also be false where the real crystal has a lower symmetry."}, "notes": ["The remaining notes are on the crystal's structure and ground state.", "A real form can lie above another if it is made at high pressure or temperature. DFT can also misrank two forms, as r²SCAN puts rutile above anatase, and hcp Co above bcc.", "r²SCAN leaves the 4f electron of trivalent Ce at the Fermi level, which can make an insulator a metal. A partly filled 4f shell has several states in r²SCAN, and a calculation can end in one that is up to 0.1 eV per atom above the lowest.", "r²SCAN can give a metal moments that are too large, or that the real one lacks, and can choose the wrong order."], "caution": "The crystal's structure or ground state is in some doubt; see the notes after the results.", "values": {"band_gap_eV": 0.0}, "structure": {"origin_choice": 2, "cell": {"a": 4.399, "c": 9.873}, "sites": [["Ce", "2c", 0.25, 0.25, 0.2548], ["Pt", "2a", 0.75, 0.25, 0], ["Pt", "2c", 0.25, 0.25, 0.6215], ["Ge", "2b", 0.75, 0.25, 0.5], ["Ge", "2c", 0.25, 0.25, 0.8713]], "relaxed_in": "r²SCAN", "starting_structure": "a calculated one from the Materials Project"}, "ground_state": {"method": "r²SCAN", "program": "dft", "energy_above_hull_meV_per_atom": 11, "band_gap_eV": 0.0, "band_gap_with_spin_orbit_eV": 0.0, "magnetic_order": "antiferromagnetic"}, "notes_on_the_results": {"notes": ["The remaining notes are on the crystal's structure and ground state.", "The crystal lies 11 meV per atom above another structure of this formula, one built by analogy with a form of LaPt₂Ge₂, in space group P2_1/c.", "Spin–orbit coupling takes the ground state's density of states at the Fermi level from 0.59 to 0.19 per eV per atom. So large a change may come from a sharp peak, and is then unreliable."]}, "run_times": {"this_property": ["HSE06 single point with band energies, 2 runs (20 atoms, 54 k-points, bands at 15 k-points, spin-polarised): 18 to 25 min each on 32 vCPUs (AMD EPYC).", "PBEsol+U single point, 2 runs (20 atoms, 8 k-points, spin-polarised): 21 to 24 s each on 4 vCPUs (AMD EPYC).", "PBEsol+U search for the lowest filling of the orbitals (20 atoms, 8 k-points, spin-polarised, light settings): 44 s on 4 vCPUs (AMD EPYC).", "Together these used 23 vCPU-hours."]}}